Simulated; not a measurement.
{"formula": "SrPt2SnBi", "space_group": "P2_1/m", "property": "Bader charges", "method": {"name": "r²SCAN+rVV10, with Bader's analysis of the density", "program": "our DFT code", "known_error": "In our tests on over 100 crystals, our DFT code's and VASP's mean charges of an element differed by 0.01 e in the median, and by about 0.3 e at most, in perchlorates, where our DFT code's match a calculation with all the electrons."}, "notes": ["Sites are numbered by element in the order of the structure's list, and are given only where an element's atoms differ by 0.05 e or more.", "A Bader charge is not an oxidation state: in a salt it's usually smaller, and in an alloy it also counts how the atoms share the space.", "Our own script averages the atoms' charges, and gives any maximum of the density on a bond between two like atoms of a non-metal or metalloid to those atoms.", "Electrons between the atoms, as in an electride, count as an atom's unless the density has a maximum there.", "The values leave out spin–orbit coupling."], "structure": {"cell": {"a": 4.945, "b": 4.697, "c": 10.383, "beta": 93.79}, "sites": [["Sr", "2e", 0.238, 0.25, 0.2412], ["Pt", "2e", 0.2735, 0.25, 0.6434], ["Pt", "2e", 0.8259, 0.25, 0.0008], ["Sn", "2e", 0.3115, 0.25, 0.8957], ["Bi", "2e", 0.7541, 0.25, 0.5044]], "relaxed_in": "r²SCAN+rVV10", "starting_structure": "a calculated one from the Open Quantum Materials Database"}, "values": {"mean_charges_e": {"Sr": 1.45, "Pt": -1.16, "Sn": 0.65, "Bi": 0.21}, "charges_of_unlike_sites_e": {"Pt1": -1.2, "Pt2": -1.11}, "mean_basin_volumes_Å3": {"Sr": 19.4, "Pt": 27.1, "Sn": 20.5, "Bi": 26.1}}, "ground_state": {"method": "r²SCAN+rVV10", "program": "our DFT code", "energy_above_hull_meV_per_atom": 18, "magnetic_order": "none"}, "run_times": {"this_property": ["Our DFT code, r²SCAN+rVV10 single point with Bader charges (10 atoms, 384 k-points): 21 s on 16 vCPUs (AMD EPYC)."]}}